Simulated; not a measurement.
{"formula": "CuMnAsS4", "space_group": "Imma", "property": "lattice thermal conductivity", "of": {"temperature_K": 600}, "method": {"name": "the phonons' Boltzmann equation with three-phonon, four-phonon and isotope scattering but none by electrons or spins, and wave-like tunnelling between branches, on forces from r²SCAN", "program": "The DFT code, phono3py 4.13 and FourPhonon 1.3, with our own scripts for the force constants", "known_error": "In our tests near 300 K, some in PBEsol, crystals that were too anharmonic for this method or had imaginary modes came out at 0.3 to 4 times the measured value."}, "notes": ["The crystal is taken as perfectly ordered, and any mixing of its elements on one kind of site, as in a solid solution, would usually lower the conductivity, and greatly if their masses differ widely.", "The supercells' electrons are smeared by 0.2 eV, which weakens any anomaly that comes from the Fermi surface.", "Wavevectors q are in the reciprocal axes of the conventional cell.", "The remaining notes are on the crystal's structure and ground state.", "Without a U, r²SCAN can turn an insulating sulfide or selenide with moments into a metal, as r²SCAN did GaV₄S₈ in our tests, though most such metals had no gap in HSE06 either.", "r²SCAN can give a metal moments that are too large, or that the real one lacks, and can choose the wrong order."], "caution": "Some of these results are doubtful; see the notes after them.", "structure": {"cell": {"a": 7.084, "b": 7.119, "c": 10.049}, "sites": [["Cu", "4e", 0, 0.25, 0.6216], ["Mn", "4a", 0, 0, 0], ["As", "4c", 0.25, 0.25, 0.25], ["S", "8h", 0, -0.0005, 0.7629], ["S", "8i", 0.2336, 0.25, 0.0022]], "relaxed_in": "r²SCAN", "starting_structure": "a calculated one from the Alexandria database"}, "values": {"conductivity_W_per_m_K": null}, "ground_state": {"method": "r²SCAN", "program": "dft", "energy_above_hull_meV_per_atom": 58, "magnetic_order": "ferromagnetic"}, "notes_on_the_results": {"notes": ["The conductivity isn't settled, since at 600 K the calculated widths of its phonons are on average 8.6% of their frequencies, and we trust this perturbation theory only up to 8%. The fitted force constants give no imaginary phonon.", "The solution itself came to 1.70 W/(m K), as a mean over directions. That and the figures below may be far off, and count as no values. In our tests, crystals that were too anharmonic mostly came out at 0.4 to 0.9 times their measured conductivities, but CuI at 4 times. The force constants were fitted to the forces in 98 randomly displaced supercells, without the long-range forces of Born charges, which need a gap.", "By direction, the solution came to 1.89 W/(m K) along a, 1.52 along b and 1.71 along c.", "The forces are those of the ferromagnetic state that was calculated, at 0 K. Heat that the spins carry is left out, and so is their scattering of phonons. That scattering would lower the lattice's part, above all where the spins are disordered. In r²SCAN the crystal has no gap, or one of under 0.1 eV. Heat that electrons carry, which is most of a good metal's, is left out, and so is their scattering of phonons. In our test, InAs, InSb and black phosphorus, whose calculated gaps are under 0.1 eV, came within 13% of their measured conductivities. Cu, TiC and θ-TaN came within 15% of the lattice's part in published calculations that have that scattering, but W was 4 times as high. Al was about 2 to 3.5 times as high as published even without it. TiN, HfN, TaC and NbC, which were checked for their high values, were 4 to 9 times as high as published lattice parts.", "The heat capacity is 2.24 MJ/(m³ K). In displacements as large as classical thermal motion's, the cubic forces are 27% of the harmonic ones. The strongest bonds set that figure, which says little of a loosely held atom. Over all the modes, most of which carry little heat, the phonons' widths are on average 8.6% of their frequencies. Four-phonon collisions make 15% of the scattering of those that carry the heat.", "Half of the heat is carried by phonons below 43 cm⁻¹, and nine tenths below 145, in a spectrum that reaches 356. Half is carried by free paths of over 19 nm, in modes that hold 0.40% of the heat capacity. Half is carried by phonons that are faster than 2.7 km/s, and half by those that live longer than 6.4 ps. These medians follow whichever modes still carry the heat, so more scattering can raise them.", "By frequency, 45% of the heat is carried below 40 cm⁻¹, and from there, in steps of 20 cm⁻¹, the shares are 23, 11, 5, 3, 3, 2, 2 and 2%, with 4% above 200. By branch, counted from the lowest at each wavevector, the first 6 carry 26, 37, 16, 4, 2 and 1%, and the other 36 together 16%.", "These are the 8 modes with the largest shares of the heat on this mesh of 490 wavevectors, each with its number of equivalent wavevectors, its frequency, speed and lifetime, and their joint share: branch 1 at q = (0, 0, 1/5), ×2, 21 cm⁻¹, 3.1 km/s, 42 ps, 3.8%; branch 2 at q = (1/7, 1/7, 1/5), ×8, 37 cm⁻¹, 3.1 km/s, 13 ps, 3.7%; branch 2 at q = (1/7, 0, 0), ×2, 22 cm⁻¹, 3.3 km/s, 34 ps, 3.6%; branch 2 at q = (0, 1/7, 0), ×2, 22 cm⁻¹, 3.3 km/s, 33 ps, 3.4%; branch 1 at q = (1/7, 1/7, 0), ×4, 30 cm⁻¹, 3.0 km/s, 22 ps, 3.3%; branch 2 at q = (0, 0, 1/5), ×2, 22 cm⁻¹, 3.3 km/s, 28 ps, 2.9%; branch 3 at q = (0, 0, 1/5), ×2, 35 cm⁻¹, 5.2 km/s, 11 ps, 2.8%; branch 2 at q = (1/7, 1/7, 0), ×4, 31 cm⁻¹, 3.0 km/s, 18 ps, 2.7%. The modes nearest Γ also stand for the longer waves that the mesh misses, so their shares, and those of the lowest frequencies, depend on the mesh. The four-phonon rates are sampled at random, so the lifetime and share of a mode that is scattered mostly that way can be far off.", "It would be 17% higher without four-phonon scattering, the same with one isotope of each element, and 1% lower by relaxation times, which treat every collision as resisting the flow. Tunnelling between modes gives 25% of it, or 0.42 W/(m K), which is left out of the shares of the heat above. Our own correction for the longest sound waves, which phono3py's mesh samples poorly, gives 14% of the conductivity. In grains of 100 nm, whose walls scatter every phonon, it is 1.39 W/(m K), or 82% as much. That includes 0.42 W/(m K) of tunnelling, which was calculated again with the walls' scattering added to the modes' widths. Of the heat in those grains, tunnelling aside, half is carried below 51 cm⁻¹ and nine tenths below 170, and the lowest three branches carry 72%. With tunnelling, the conductivity within such a grain is 1.57 W/(m K) along a, 1.24 along b and 1.36 along c. Tunnelling isn't calculated again for the mean values without four-phonon scattering and with one isotope of each element, but is held at 0.42 W/(m K).", "By the fitted force constants, the lowest optical mode at Γ is 63 cm⁻¹, moving the atoms mostly along b, with 97% of its kinetic energy on As; and the lowest mode of the waves that double the cell, at the zone-boundary point q = (0, 0, 1), is 42 cm⁻¹, moving the atoms mostly along b, with 93% of its kinetic energy on As. A mode can be low because its atoms are heavy, so these shares needn't show which atom is held most loosely.", "At 600 K its phonons are strongly damped. Heat then also shifts their frequencies, which is left out, and can change the value by a third or more.", "A separate calculation of its harmonic spectrum, by frozen waves, found no imaginary mode at its own wavevectors."]}, "run_times": {"this_property": ["Drawing of randomly displaced supercells: 1 s on 4 vCPUs (AMD EPYC).", "r²SCAN single point, 104 runs (spin-polarised): from 28 s (42 atoms, 24 k-points) to 4.1 min (70 atoms, 50 k-points) on 16 vCPUs, summing to 2.1 h.", "phono3py and FourPhonon, phonon Boltzmann transport with three-phonon scattering and randomly sampled four-phonon processes, after a fit of force constants to given forces (14 atoms, 490 three-phonon q-points): 4.6 min on 16 vCPUs (AMD EPYC).", "Together these used 35 vCPU-hours."]}}